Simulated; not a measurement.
{"formula": "Zr3N2S", "space_group": "P6_3/mmc", "property": "relaxed structure and formation energy", "method": {"name": "r²SCAN", "program": "dft", "known_error": "On compounds other than oxides and halides in our tests, it missed measured formation enthalpies by 0.06 eV per atom and volumes by 1.6% on average. Its competing phases and elements may have used any of our builds. Put on one zero, their energies agreed within 0.13 meV per atom in nine of ten, but about one magnetic run in fifty ended in another state."}, "notes": ["A learned potential took the relaxation's first steps, and DFT finished it. No distortion of lower symmetry was looked for, except any that an order of spins or orbitals brings, so the crystal may be unstable against one.", "The hull is built from a list of measured and predicted phases of these elements, in the same method. Most of those were relaxed by a learned potential and then loosely by DFT, which in a few left the potential's cell as it was.", "In our tests the cohesive energies of 22 transition metals missed by 0.4 eV per atom on average, and a compound carries its elements' errors in proportion.", "The states at the Fermi level are averaged over about 0.1 eV.", "A label such as Zr1 counts that element's sites, in the structure's order.", "The formation energy is relative to ω-Zr (lower in r²SCAN than its usual form), N₂ molecules and orthorhombic S₈.", "Our list of phases has no other structure of this formula, so none was compared."], "values": {"formation_energy_eV_per_atom": -1.845, "energy_above_hull_meV_per_atom": 77, "cohesive_energy_eV_per_atom": 6.78, "band_gap_eV": 0.0, "states_at_fermi_level_per_eV_per_atom": 0.26, "unenhanced_sommerfeld_coefficient_mJ_per_K2_per_mol_of_atoms": 0.61, "density_g_per_cm3": 6.68, "volume_Å3_per_atom": 13.83, "magnetic_order": "none", "dimensions_of_bonding": 3, "is_polar": false, "nearest_neighbours_Å": {"Zr–N": 2.29, "Zr–S": 2.63}, "neighbours": {"Zr1": "6 N at 2.29 Å and 12 Zr (6 at 3.22 and 6 at 3.29 Å) [ZrN₆ octahedron]", "Zr2": "3 N at 2.32 Å, 3 S at 2.63 Å and 10 Zr (3 at 3.22, 6 at 3.29 and 1 at 3.64 Å) [ZrN₃S₃ octahedron, angles 77 to 96°]", "N": "6 Zr (3 at 2.29 and 3 at 2.32 Å)", "S": "6 Zr at 2.63 Å"}, "lowest_mixture_of_other_formulas": [{"formula": "ZrN", "space_group": "P6_3/mmc", "share_of_atoms": 0.667, "formation_energy_eV_per_atom": -1.953, "structure_is_from": "our own calculations"}, {"formula": "ZrS", "space_group": "P-6m2", "share_of_atoms": 0.333, "formation_energy_eV_per_atom": -1.859, "structure_is_by_analogy": true}], "energy_above_that_mixture_meV_per_atom": 77}, "structure": {"cell": {"a": 3.292, "c": 17.681}, "sites": [["Zr", "2a", 0, 0, 0], ["Zr", "4f", "1/3", "2/3", 0.1472], ["N", "4f", "1/3", "2/3", 0.5719], ["S", "2b", 0, 0, 0.25]], "relaxed_in": "r²SCAN", "before_relaxation": {"source": "a calculated one from the Open Quantum Materials Database", "space_group": "P6_3/mmc", "cell": {"a": 3.296, "c": 17.766}, "sites": [["Zr", "2a", 0, 0, 0], ["Zr", "4f", "1/3", "2/3", 0.1475], ["N", "4f", "1/3", "2/3", 0.5726], ["S", "2b", 0, 0, 0.25]]}}, "notes_on_the_results": {"notes": ["Through its 6 N, Zr1 shares edges with 12 Zr, and corners with 6 Zr (Zr–N–Zr 179°). Through its 3 N and 3 S, Zr2 shares a face with 1 Zr, edges with 9 Zr, and corners with 9 Zr (Zr–N/S–Zr 138 to 179°).", "The ZrN in the mixture lies 16 meV per atom below a measured form, which is in space group Fm-3m (COD 1538058).", "No lower state came from starting with parallel spins.", "Its electrons could fill whole bands, but these overlap the next by at least 0.71 eV."]}, "run_times": {"relaxation_and_ground_state": ["The learned potential PET-MAD, first guess at the structure, which DFT may not use (12 atoms): 10 s on 4 vCPUs (Intel Xeon).", "r²SCAN single point, 5 runs (12 atoms): from 6 s (242 k-points, light settings) to 10 s (675 k-points) on 4 vCPUs (AMD EPYC), summing to 45 s.", "r²SCAN relaxation (12 atoms, 363 k-points, 7 steps): 9 s on 16 vCPUs (AMD EPYC).", "r²SCAN single point with band energies, 2 runs (12 atoms, 432 k-points): 7 s (bands at 138 k-points) and 12 s (bands at 406 k-points) on 16 vCPUs (AMD EPYC).", "r²SCAN single point with band energies, 2 runs (12 atoms, 432 k-points): 8 s (bands at 21 k-points) and 10 s (bands at 31 k-points) on 4 vCPUs (AMD EPYC).", "Together these used 12 vCPU-minutes."]}}